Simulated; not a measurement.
{"formula": "Ac2MgGeO6", "space_group": "P4/mmm", "property": "electric field gradients and quadrupole couplings", "method": {"name": "r²SCAN", "program": "dft", "known_error": "In our tests on 74 crystals, 83 quadrupole couplings of various elements lay typically 10% from the measured ones, and within 25% four times in five, though small ones can be far off."}, "notes": ["The gradients are for atoms at rest. Vzz is the tensor's principal value of largest size. A coupling is the size of eQVzz/h, for the isotope's tabulated quadrupole moment Q (Stone, IAEA, INDC(NDS)-0833, 2021). A site's number counts its element's sites in the structure's order.", "We haven't compared a gradient at Ac with measurement, so the known error doesn't cover it.", "The values leave out spin–orbit coupling.", "The remaining notes are on the crystal's structure and ground state.", "The gap in r²SCAN is typically 20 to 30% too narrow, by our tests."], "caution": "The crystal's structure or ground state is in some doubt; see the notes after the results.", "values": {"sites": {"Mg": {"Vzz_1e21_V_per_m2": -2.49, "asymmetry": 0.0, "Vzz_axis": "along c (towards a neighbouring O)", "isotope": "25Mg", "quadrupole_coupling_size_MHz": 12.0, "highest_NQR_line_MHz": 3.59}, "Ac": {"Vzz_1e21_V_per_m2": -4.94, "asymmetry": 0.18}, "Ge": {"Vzz_1e21_V_per_m2": 12.2, "asymmetry": 0.0, "isotope": "73Ge", "quadrupole_coupling_size_MHz": 57.6, "highest_NQR_line_MHz": 9.6}, "O1": {"Vzz_1e21_V_per_m2": -1.92, "asymmetry": 0.0, "isotope": "17O", "quadrupole_coupling_size_MHz": 1.19, "highest_NQR_line_MHz": 0.357}, "O2": {"Vzz_1e21_V_per_m2": 7.91, "asymmetry": 0.0, "isotope": "17O", "quadrupole_coupling_size_MHz": 4.9, "highest_NQR_line_MHz": 1.47}, "O3": {"Vzz_1e21_V_per_m2": 5.66, "asymmetry": 0.14, "isotope": "17O", "quadrupole_coupling_size_MHz": 3.5, "highest_NQR_line_MHz": 1.05}}}, "structure": {"cell": {"a": 5.556, "c": 3.98}, "sites": [["Mg", "1a", 0, 0, 0], ["Ac", "2e", 0, 0.5, 0.5], ["Ge", "1c", 0.5, 0.5, 0], ["O", "1b", 0, 0, 0.5], ["O", "1d", 0.5, 0.5, 0.5], ["O", "4j", 0.2638, 0.2638, 0]], "relaxed_in": "r²SCAN", "starting_structure": "a calculated one from the Alexandria database"}, "ground_state": {"method": "r²SCAN", "program": "dft", "energy_above_hull_meV_per_atom": 32, "magnetic_order": "none"}, "notes_on_the_results": {"notes": ["The remaining notes are on the crystal's structure and ground state.", "The crystal lies 32 meV per atom above another structure of this formula, one from our own calculations in space group Fm-3m."]}, "run_times": {"this_property": ["r²SCAN single point with electric field gradients (10 atoms, 300 k-points): 17 s on 4 vCPUs (Intel Xeon)."]}}